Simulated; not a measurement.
{"formula": "Cu2CdSnTe3Se", "space_group": "Cm", "property": "lattice thermal conductivity", "of": {"temperature_K": 300}, "method": {"name": "the phonons' Boltzmann equation with three-phonon, four-phonon and isotope scattering, and wave-like tunnelling between branches, on forces from r²SCAN+rVV10", "program": "The DFT code, phono3py 4.13 and FourPhonon 1.3, with our own scripts for the force constants", "known_error": "In our test of r²SCAN near 300 K on 44 crystals that are bonded in three dimensions, it lay typically 13% above single crystals' measured values and 50% above polycrystals', and one in ten was off by a factor of 2."}, "notes": ["Te and Se are ordered here on sites with like surroundings, over which a real sample may mix them at random. The conductivity is the ordered model's. Scattering by disorder is left out, so the disordered alloy's may be several times lower, above all where it mixes unlike masses.", "The conductivity is a mean over directions, for the perfect lattice as it is at 0 K, whether or not that survives to this temperature.", "The force constants were fitted to the forces in 178 randomly displaced supercells, without the long-range forces of Born charges, for which the crystal's gap in r²SCAN+rVV10 is too narrow.", "The strongest bonds set the cubic forces' share, which says little of a loosely held atom.", "The carriers' medians are weighted by the heat that each mode carries, and that of the free path needn't be the product of the other two. These medians follow whichever modes still carry the heat, so more scattering can raise them.", "Branches are counted from the lowest at each wavevector.", "The phonons' mesh has 1,458 wavevectors, and a listed mode's share of the heat is that of all its equivalent wavevectors together. The modes nearest Γ also stand for the longer waves that the mesh misses, so their shares, and those of the lowest frequencies, depend on the mesh. The four-phonon rates are sampled at random, so the lifetime and share of a mode that is scattered mostly that way can be far off.", "Tunnelling between branches is in the conductivity, and is left out of the shares of the heat and of the medians.", "An element's sites are numbered in the order in which the structure lists them.", "Wavevectors q are in the reciprocal axes of the conventional cell. After ≡ comes the shortest equivalent one.", "The values leave out spin–orbit coupling.", "The remaining notes are on the crystal's structure and ground state.", "r²SCAN+rVV10 puts Cu's and Ag's filled d levels too high, so such a compound's gap is typically 0.6 to 1.1 eV too narrow, and can close.", "With spin–orbit coupling a gap in r²SCAN+rVV10 is usually too narrow, so it needn't be nearer the real one than the gap without."], "structure": {"cell": {"a": 8.645, "b": 8.661, "c": 7.406, "beta": 125.35}, "sites": [["Cu", "4b", 0, 0.2374, 0], ["Cd", "2a", 0.4826, 0, 0.478], ["Sn", "2a", 0.0055, 0, 0.483], ["Te", "2a", 0.6099, 0, 0.2022], ["Te", "4b", 0.1379, 0.2489, 0.7732], ["Se", "2a", 0.1045, 0, 0.2104]], "relaxed_in": "r²SCAN+rVV10", "starting_structure": "a calculated one from the Open Quantum Materials Database"}, "values": {"conductivity_W_per_m_K": 4.2, "conductivity_by_axis_W_per_m_K": {"a": 4.5, "b": 4.4, "c": 3.9}, "principal_conductivities_W_per_m_K": [3.7, 4.4, 4.5], "isotopically_pure_conductivity_W_per_m_K": 4.2, "conductivity_in_100_nm_grains_W_per_m_K": 2.2, "conductivity_by_axis_within_one_100_nm_grain_W_per_m_K": {"a": 2.4, "b": 2.4, "c": 1.9}, "frequency_below_which_heat_is_carried_in_100_nm_grains_cm-1": {"50%": 37, "90%": 83}, "percent_of_heat_by_the_lowest_three_branches_in_100_nm_grains": 60, "lattice_thermal_diffusivity_mm2_per_s": 3.0, "isochoric_heat_capacity_MJ_per_m3_K": 1.42, "heat_carriers": {"median_free_path_nm": 100, "median_speed_km_per_s": 1.8, "median_lifetime_ps": 54, "percent_of_heat_capacity_that_carries_half_the_heat": 0.64}, "frequency_below_which_heat_is_carried_cm-1": {"50%": 26, "90%": 67}, "percent_of_heat_by_frequency_cm-1": {"0 to 20": 32, "20 to 30": 25, "30 to 40": 18, "40 to 50": 7, "50 to 60": 6, "60 to 70": 3, "70 to 80": 4, "80 to 90": 2, "over 90": 4}, "percent_of_heat_by_branch": {"1": 28, "2": 27, "3": 22, "4": 2, "5": 3, "6": 3, "7 to 24": 14}, "modes_that_carry_the_most_heat": [{"branch": 3, "at": "q = (0, 1/9, 0)", "equivalent_wavevectors": 2, "frequency_cm-1": 16, "speed_km_per_s": 3.8, "lifetime_ps": 180, "percent_of_heat": 2.4}, {"branch": 3, "at": "q = (1/9, 0, 0)", "equivalent_wavevectors": 2, "frequency_cm-1": 20, "speed_km_per_s": 3.8, "lifetime_ps": 130, "percent_of_heat": 2.2}, {"branch": 3, "at": "q = (1/9, 0, −1/9)", "equivalent_wavevectors": 2, "frequency_cm-1": 20, "speed_km_per_s": 3.8, "lifetime_ps": 120, "percent_of_heat": 2.2}, {"branch": 3, "at": "q = (0, 0, 1/9)", "equivalent_wavevectors": 2, "frequency_cm-1": 21, "speed_km_per_s": 3.4, "lifetime_ps": 150, "percent_of_heat": 2.1}, {"branch": 3, "at": "q = (1/9, 1/9, 0)", "equivalent_wavevectors": 4, "frequency_cm-1": 24, "speed_km_per_s": 3.5, "lifetime_ps": 87, "percent_of_heat": 2.1}, {"branch": 3, "at": "q = (1/9, 1/9, −1/9)", "equivalent_wavevectors": 4, "frequency_cm-1": 24, "speed_km_per_s": 3.5, "lifetime_ps": 86, "percent_of_heat": 2.0}, {"branch": 1, "at": "q = (1/9, 1/9, 0)", "equivalent_wavevectors": 4, "frequency_cm-1": 11, "speed_km_per_s": 1.9, "lifetime_ps": 270, "percent_of_heat": 1.9}, {"branch": 1, "at": "q = (1/9, 1/9, −1/9)", "equivalent_wavevectors": 4, "frequency_cm-1": 11, "speed_km_per_s": 1.9, "lifetime_ps": 250, "percent_of_heat": 1.8}], "heat_capacity_weighted_anharmonic_linewidth_percent_of_frequency": 2.3, "cubic_forces_at_classical_thermal_displacements_percent_of_harmonic": 23, "four_phonon_percent_of_heat_carrying_phonons_scattering": 16, "tunnelling_percent_of_conductivity": 2}, "ground_state": {"method": "r²SCAN+rVV10", "program": "dft", "energy_above_hull_meV_per_atom": 25, "magnetic_order": "none"}, "notes_on_the_results": {"notes": ["The direction of the lowest principal value lies 3° from the normal to a and b.", "The conductivity would be 21% higher without four-phonon scattering, and 1% lower in the relaxation-time approximation.", "Our own correction for the longest sound waves, which phono3py's mesh samples poorly, gives 13% of the conductivity.", "The grains' walls are taken to scatter every phonon. The conductivity in grains includes 0.09 W/(m K) of tunnelling, which was calculated again with the walls' scattering added to the modes' widths. The values by axis within one grain include tunnelling.", "By the fitted force constants, the lowest optical mode at Γ is 42 cm⁻¹, moving the atoms mostly along b, with 36% of its kinetic energy on Te (18% on Te2 and 18% on Te1), 27% on Cu and 24% on Cd; and the lowest mode of the waves that double the cell, at the zone-boundary point q = (1, 0, 0) ≡ (0, 1, 0), is 33 cm⁻¹, moving the atoms mostly along b, with 47% of its kinetic energy on Te (46% on Te2), 30% on Cd and 21% on Sn. Under 40 cm⁻¹ the fit can be off by tens of cm⁻¹, and can hide a weak instability. A mode can be low because its atoms are heavy, so these shares needn't show which atom is held most loosely.", "A separate calculation of its harmonic spectrum, by frozen waves, found no imaginary mode at its own wavevectors."]}, "run_times": {"this_property": ["Drawing of randomly displaced supercells: 1 s on 4 vCPUs (AMD EPYC).", "r²SCAN+rVV10 single point, 182 runs: from 15 s (32 atoms, 16 k-points) to 80 s (40 atoms, 60 k-points) on 16 vCPUs (AMD EPYC), summing to 87 min.", "phono3py and FourPhonon, phonon Boltzmann transport with three-phonon scattering and randomly sampled four-phonon processes, after a fit of force constants to given forces (8 atoms, 1,458 three-phonon q-points): 5.6 min on 16 vCPUs (AMD EPYC).", "Together these used 25 vCPU-hours."]}}